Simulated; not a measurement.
{"film": "amorphous Ga₂O₃", "defect": "an oxygen vacancy", "method": "Plane-wave PAW DFT in VASP 6.6.1, with the potentials In_d, Ga_d_GW, Zn, O and H, at 450 eV, in a periodic amorphous cell of about 72 metal atoms, made self-consistent at the one k-point (¼, ¼, ¼). Each run begins with a rough one in PBEsol, which in a charged cell gives a BRMIX warning, as it starts from neutral atoms. Every run is a single point at a structure that r²SCAN relaxed in our DFT code, in a cell that a learned potential had quenched. A defect's structure is a minimum from a search about one site. It needn't be the lowest there, nor its charge the stable one. The cell has one defect for about 100 O, and a uniform background cancels any charge. Its O are matched to the perfect film's by the least movement, which also names any vacant site, and a distance from the defect is from the nearest of that site and its H. The O K edge is the absorption of X-rays by one O's 1s electron, in the dipole approximation, as the mean of three polarisations. The cell is made self-consistent, without spin, with a whole 1s electron or half of one taken from that O and from the cell, in the meta-GGA r²SCAN or LAK. With that density held, the empty levels are found at four special k-points. A line's energy is its level, plus the cost in total energy of the whole hole in the same functional, plus one constant for each method, which puts crystalline ZnO's highest peak at 537.6 eV, the median of seven published spectra, which span 1.1 eV. Lines are Gaussians, 1 eV wide at half height, and there are no vibrations or excitations of a second electron. Everything is for 528 to 548 eV. The edge is where the cross-section first reaches 0.25 Mb, the mean energy is weighted by it, and a peak is a maximum that stands out by 3% of the highest. An initial-state shift is the depth of r²SCAN's 1s level with no hole, less the mean in the perfect cell. For that, the levels of the half of the atoms that lie furthest from the defect are aligned with the perfect cell's. The O is the hydroxyl's, or at a vacancy the one within 4 Å whose level the vacancy changes most, up or down. It's compared with the O at the same site of the perfect film. A film's spectrum would be the mean over all its O. The initial-state shifts aren't corrected for the charged defect's periodic images or background. In, Ga and Zn count as bonded to O within 2.65, 2.35 and 2.5 Å, and to H within 2.45, 2.2 and 2.25, and H to O within 1.3.", "film's_making": "The film is modelled by 8 cubic, periodic and stoichiometric cells of 180 atoms, with no surface and no hydrogen of their own. A learned potential cooled each from a melt, at 10 K/ps from 1,900 to 700 K, at no pressure. r²SCAN relaxed the cells to zero pressure, though a cube keeps a shear stress of about 1 GPa, and aged them: it put a vacancy (neutral, and +2) or a proton at each O, or a hydride beside each metal atom, relaxed, undid that and relaxed again, and kept any form that was over 0.04 eV lower with no O–O or metal–metal bond. A wider search can still find lower ones. A sputtered or ALD film isn't made so, and its structure may differ.", "known_errors": "At three sites in r²SCAN with a whole hole, a 3×3×3 mesh in place of the four k-points changed the cross-section by 1% on average, and moved the edge and peaks by at most 0.1 eV, though a faint peak can come or go. No larger cell was tried, and no second code has repeated a spectrum.", "lab_check": "Six measured peaks of crystalline β-Ga₂O₃, In₂O₃ and Mg(OH)₂ were compared with our nearest ones. On the scale that we had fixed beforehand, from the highest peaks of ZnO and MgO, r²SCAN's with a whole hole were 1.0 eV off on average, or 30% of the peaks' spacing, which misses our bar of 15%. That matched different peaks of MgO, so after seeing the spectra we set the scale here on ZnO alone. On it the miss is 0.5 eV (15%) with a whole hole in either functional, which is no fresh test. Half a hole does as well on the oxides, but gives no separate first peak in the hydroxide. The heights weren't checked, and we found no measured spectrum of a film like these or of a defect.", "series": "O K edges: oxygen vacancies in amorphous Ga₂O₃", "cell": {"name": "cell 7, site 166", "atoms_with_no_defect": "Ga72 O108", "side_Å": 12.8, "film's_density_g/cm³": 5.26}, "charge": "+2", "metals_about_the_vacant_site_in_the_perfect_film": "Ga3", "atoms_within_4_Å_of_the_defect_or_described_below,_by_their_numbers_in_this_cell,_xyz_in_Å": "the vacant site: 0.00 0.00 0.00; O 165: 0.23 -0.99 2.05; Ga 42: 1.34 -1.78 0.78; O 150: -2.08 -1.38 0.42; O 88: 0.86 -2.19 -0.98; Ga 2: 2.13 1.25 0.63; Ga 64: -1.61 -0.64 2.02; O 126: 1.80 1.65 -1.04; O 122: 2.71 -0.49 0.79; O 76: -0.77 0.41 -2.92; Ga 31: -2.36 -0.31 -1.94; O 167: -1.96 1.21 2.06; O 170: 1.32 2.37 1.78; O 146: -2.97 1.11 -1.00; O 138: -1.38 3.12 0.06; O 154: -1.54 -1.97 -2.45; Ga 14: -3.14 1.78 0.71; Ga 41: -0.04 3.52 1.16; Ga 16: -0.56 -3.43 -1.35; Ga 70: 2.33 -2.08 -2.25; Ga 34: 3.05 1.10 -2.24; Ga 49: -0.39 -1.21 -3.78; O 158: 3.48 -0.65 -1.86", "about_this_form": ["The film doesn't go back once this defect is undone, so its changes include a lasting rearrangement."], "O": "atom 126", "is": "the most changed O within 4 Å", "neighbours_(and_how_many_O_each_metal_has)": "Ga at 1.75 Å (3 O), Ga at 1.81 Å (4 O)", "from_the_defect_Å": 2.66, "in_the_perfect_film": "Ga at 1.84 Å (4 O), Ga at 1.89 Å (4 O), Ga at 1.93 Å (4 O)", "moved_from_there_Å": 0.5, "initial-state_shift_in_r²SCAN_eV": -0.54, "of_which_the_change_from_the_perfect_film_eV": -0.87, "absorption_in_the_perfect_film": {"cross-section_in_Mb_at_every_0.5_eV_from_528_eV": {"r²SCAN, whole hole": "0.00 0.00 0.00 0.00 0.00 0.00 0.00 0.00 0.02 0.07 0.26 0.65 1.00 1.06 0.90 0.71 0.77 0.94 1.00 1.02 1.03 1.08 0.98 0.79 0.71 0.68 0.56 0.46 0.42 0.40 0.38 0.40 0.41 0.36 0.30 0.28 0.27 0.28 0.29 0.28 0.27", "r²SCAN, half a hole": "0.00 0.00 0.00 0.00 0.00 0.00 0.00 0.01 0.03 0.09 0.24 0.46 0.71 0.87 0.80 0.70 0.78 0.88 0.95 1.03 1.21 1.33 1.25 1.11 1.05 0.98 0.83 0.72 0.63 0.53 0.49 0.52 0.53 0.45 0.37 0.34 0.35 0.36 0.34 0.32 0.30", "LAK, whole hole": "0.00 0.00 0.00 0.00 0.00 0.00 0.00 0.00 0.02 0.08 0.30 0.69 0.98 1.01 0.87 0.71 0.75 0.88 0.93 0.98 1.03 1.04 0.90 0.75 0.69 0.66 0.55 0.46 0.43 0.41 0.39 0.40 0.39 0.33 0.29 0.27 0.27 0.28 0.29 0.28 0.26"}, "peaks_in_eV_(and_Mb)": {"r²SCAN, whole hole": "534.3 (1.07), 538.5 (1.08)", "r²SCAN, half a hole": "534.6 (0.87), 538.5 (1.33), 543.8 (0.54)", "LAK, whole hole": "534.3 (1.02), 538.3 (1.05)"}, "edge_eV": {"r²SCAN, whole hole": 532.98, "r²SCAN, half a hole": 533.03, "LAK, whole hole": 532.92}, "mean_energy_eV": {"r²SCAN, whole hole": 538.83, "r²SCAN, half a hole": 539.4, "LAK, whole hole": 538.81}}, "absorption_with_the_defect": {"cross-section_in_Mb_at_every_0.5_eV_from_528_eV": {"r²SCAN, whole hole": "0.00 0.00 0.00 0.00 0.04 0.27 0.52 0.40 0.36 0.52 0.69 0.66 0.62 0.58 0.49 0.49 0.54 0.60 0.76 0.97 1.00 0.88 0.69 0.59 0.59 0.63 0.63 0.58 0.47 0.38 0.33 0.34 0.34 0.32 0.30 0.31 0.32 0.33 0.36 0.35 0.34", "r²SCAN, half a hole": "0.00 0.00 0.00 0.00 0.03 0.16 0.41 0.55 0.51 0.55 0.65 0.65 0.63 0.62 0.55 0.51 0.50 0.56 0.74 0.93 1.08 1.05 0.89 0.81 0.85 0.89 0.91 0.80 0.59 0.48 0.44 0.44 0.40 0.36 0.37 0.37 0.38 0.41 0.41 0.38 0.35", "LAK, whole hole": "0.00 0.00 0.00 0.00 0.08 0.36 0.48 0.35 0.43 0.60 0.62 0.56 0.57 0.55 0.48 0.48 0.56 0.64 0.78 0.94 0.92 0.82 0.67 0.59 0.59 0.60 0.60 0.55 0.45 0.37 0.34 0.34 0.34 0.30 0.28 0.30 0.30 0.32 0.34 0.33 0.32"}, "peaks_in_eV_(and_Mb)": {"r²SCAN, whole hole": "531.0 (0.52), 533.1 (0.70), 537.8 (1.01), 540.7 (0.63)", "r²SCAN, half a hole": "531.5 (0.55), 533.2 (0.66), 538.2 (1.10), 540.9 (0.92), 546.7 (0.41)", "LAK, whole hole": "530.9 (0.49), 532.8 (0.63), 537.7 (0.95)"}, "edge_eV": {"r²SCAN, whole hole": 530.46, "r²SCAN, half a hole": 530.69, "LAK, whole hole": 530.34}, "mean_energy_eV": {"r²SCAN, whole hole": 538.41, "r²SCAN, half a hole": 538.78, "LAK, whole hole": 538.35}}, "change_from_the_perfect_film_eV": {"edge": {"r²SCAN, whole hole": -2.52, "r²SCAN, half a hole": -2.34, "LAK, whole hole": -2.58}, "mean energy": {"r²SCAN, whole hole": -0.42, "r²SCAN, half a hole": -0.62, "LAK, whole hole": -0.47}}, "run_times": ["r²SCAN ground state, with core levels and field gradients, in VASP, 2 runs (179 to 180 atoms): 709 to 1,113 s each on 16 vCPUs (AMD EPYC).", "r²SCAN single point with a core hole, and its absorption at that density, in VASP, 2 runs (179 to 180 atoms): 1,569 to 2,664 s each on 16 vCPUs (AMD EPYC, Intel Xeon).", "r²SCAN single point with half a core hole, and its absorption at that density, in VASP, 2 runs (179 to 180 atoms): 2,011 to 2,780 s each on 16 vCPUs (AMD EPYC).", "LAK single point with a core hole, and its absorption at that density, in VASP, 2 runs (179 to 180 atoms): 1,561 to 2,021 s each on 16 vCPUs (AMD EPYC, Intel Xeon).", "LAK ground state, with core levels and field gradients, in VASP, 2 runs (179 to 180 atoms): 530 to 604 s each on 16 vCPUs (AMD EPYC, Intel Xeon)."]}